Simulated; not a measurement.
{"step": "N2O* → N2* + O*", "covered_by": "chd*, 3 in the cell, or 1.9 a nm²", "abbreviations": {"chd": "1,3-cyclohexadiene, C6H8"}, "face": "Ru(0001)", "about": "Part of a network of reactions for the thermal atomic layer deposition of Ru on itself. The slab was cut from the crystal at rev-vdW-DF2's lattice (a = 2.711, c = 4.276 Å), and is 6.4 Å thick, with its lowest 50% of atoms held. In rev-vdW-DF2's tests of this slab with Cl, CO and an adatom, a finer k-mesh than the energies' moved an energy of adsorption by up to 0.01 eV (0.5%), a wider cell (where the site was the same) by 0.01 eV (0.6%), and more held layers by 0.07 eV (3.3%), where the percentages are of those energies' mean size.", "method": "Plane-wave PAW DFT in our DFT code. rev-vdW-DF2 made the structures and vibrations, from starts that learned potentials proposed, and r²SCAN+rVV10, optB88-vdW and RPBE are single points on those structures. optB88-vdW is close kin to rev-vdW-DF2, so their agreement shows little. RPBE has no dispersion, so it binds large fragments too weakly, to the slab and to each other. A star marks what is adsorbed. Energies are electronic, with no zero-point energy unless they say so. PET-MAD ran with D3 dispersion. The slab is Ru100, with its lowest 50 atoms held, in a cell of 1.59 nm² by 22.5 Å, with a dipole correction. Its k-mesh is 2×2 shifted for structures and 3×3 shifted for energies, which are extrapolated from a Gaussian smearing of 0.2 eV. Each energy had a search for lower electronic states. rev-vdW-DF2's also tested for a magnet, and the other methods have spin only where it found one. In a bond or a structure the slab's atoms are marked (s) and the layer's (l), and z is from the slab's highest atom under the layer alone. Atoms count as bonded within 1.22 times the sum of their covalent radii plus 0.1 Å, and hollows of different stacking aren't told apart. Wavenumbers are with the slab held still, so by the reduced mass the stretch of a bond to one of its atoms is too low, by up to about half where that atom is much the lighter. The layer is held still too, so the stretch of a heavy atom's bond to one of its light atoms can be several times too low. The layer's copies are spectators, and whatever the equation names is added to them. Every structure has that same count, which stay whole on the slab but are arranged anew, and its energy is taken against the layer alone, as its own search arranged it, which needn't be the lowest way. What is added can squeeze the spectators into the rest of a small cell, which can cost more than on a wide face at this coverage. Only a metal atom that is added, bare or in a complex, may bond to spectators, and not if one of its ligands is their like. Any other bond to one counts as another species, and so as another step. Whether such a layer would form, or last at a process's temperature, isn't tested here. Each reactant and product is at its lowest found, in a cell of its own with the whole layer. But N2O* was sought by landing the free molecule, so a lower form may lie behind a barrier. A path may pass through such a form, and the values still count from the given one.", "the_layer_alone_in_rev-vdW-DF2": {"copies_by_their_bonds": {"C to 1 Ru (×3); C to 2 Ru; H to 1 Ru": 3}}, "search": "The learned potential PET-MAD began 18 scans and 40 guesses with the bonds half made, tried tops in 112 further arrangements of the spectators, and refined the lowest. DFT tried 3 of its lowest paths, and a lower one may exist. Moves between sites, of the spectators too, are taken to be faster than the step.", "known_errors": ["Against 15 barriers of small molecules on Ru, Rh, Ir and NiAl, derived from measurements (three are those of functionals that match molecular beams, one of them RPBE), the mean absolute error was 0.41 eV (46% of the mean size) in rev-vdW-DF2, 0.50 (55%) in r²SCAN+rVV10, 0.35 (39%) in optB88-vdW and 0.16 (18%) in RPBE. On average rev-vdW-DF2 put the 7 from the gas 0.56 eV (77%) too low, the 5 splittings on the surface 0.29 eV (31%) too low and the 3 recombinations 0.28 eV (22%) too high. In rev-vdW-DF2, 29 differences between them of over 0.2 eV (0.87 on average) were 58% off, and 86% had the right sign. So rev-vdW-DF2 missed our pass mark (0.2 eV and 25%, with differences under 50% off and 85% right in sign). RPBE met it. Trends between faces are barely tested. No measured case had a halogen, a precursor or a large ligand, or was on Mo or a silicide.", "That check is of clean faces. Among spectators only two values were checked, water's binding among O on Ru and CO's barrier to burning among O on Rh (with 0.44 of a layer, against the measured 0.5), and the mean absolute error was 0.18 eV (20% of the mean size) in rev-vdW-DF2, 0.33 (37%) in r²SCAN+rVV10, 0.18 (21%) in optB88-vdW and 0.27 (30%) in RPBE. These are too few for a pass.", "A lower arrangement may exist. A fragment that is no step's reactant has seldom had such a start.", "Of 161 random states and tops on covered faces, a search twice as long from another seed found one lower by over 0.1 eV for 29 (18%), by 1.12 eV at most, and only a higher one for 25. It found one for 1 of the 2 that had none.", "In 14 random cases with no spin in the narrower cells, VASP's r²SCAN+rVV10 gave the saddles' heights over their two ends within 0.008 eV of this program's on average (1.0% of their mean size), and 0.04 eV at worst."], "outcome": "The top is a saddle that was converged on DFT's forces, with a negative curvature along its mode. DFT relaxations from its two sides gave the structures before and after it. Those could stop at 0.05 eV/Å, so either may be a shelf and no true minimum.", "top_above_the_reactants_eV": {"covered": {"rev-vdW-DF2": 0.21, "r²SCAN+rVV10": 0.33, "optB88-vdW": 0.11, "RPBE": 0.2, "range": "0.22 eV, 104% of their mean size (0.22 eV without RPBE)"}}, "top_above_the_free_molecule_eV": {"covered": {"rev-vdW-DF2": -1.39, "r²SCAN+rVV10": -1.5, "optB88-vdW": -1.42, "RPBE": -0.19, "range": "1.31 eV, 116% of their mean size (0.11 eV without RPBE)", "signs": "agree"}, "clean": {"rev-vdW-DF2": -1.21, "r²SCAN+rVV10": -1.44, "optB88-vdW": -1.17, "RPBE": -0.12}}, "top_above_the_products_eV": {"covered": {"rev-vdW-DF2": 2.84, "r²SCAN+rVV10": 2.89, "optB88-vdW": 2.99, "RPBE": 2.97, "range": "0.15 eV, 5% of their mean size (0.15 eV without RPBE)"}, "clean": {"rev-vdW-DF2": 2.87, "r²SCAN+rVV10": 3.02, "optB88-vdW": 2.99, "RPBE": 3.12}}, "reaction_energy_eV": {"covered": {"rev-vdW-DF2": -2.63, "r²SCAN+rVV10": -2.56, "optB88-vdW": -2.88, "RPBE": -2.77, "range": "0.32 eV, 12% of their mean size (0.32 eV without RPBE)", "signs": "agree"}}, "rise_of_the_top_from_the_clean_face_eV": {"rev-vdW-DF2": -0.19, "r²SCAN+rVV10": -0.06, "optB88-vdW": -0.25, "RPBE": -0.06, "range": "0.19 eV, 136% of their mean size (0.19 eV without RPBE)", "signs": "agree"}, "entrance": "PET-MAD pressed the molecule through the layer onto the slab and lifted it off in several ways, and DFT relaxed only the highest point of the lowest one or two, with the height of its centre held and springs that keep its bonds from stretching far, which can raise it. A point whose layer then moved by over 0.8 Å is passed over, so the easiest way in may be lower. It lay 5.6 Å from the slab, and at -0.11 eV against the free molecule in rev-vdW-DF2. So no clear barrier over the gas was seen, but the potential may hide one further in. The layer moved by up to 0.3 Å in that relaxation, so a point further in may lie higher.", "rates": {"about": "By transition-state theory, at kT/h over the highest in free energy of the top and the two sides, with no tunnelling, diffusion or count of equivalent paths. Where two fragments meet, a constant is per site, and is to be multiplied by both coverages. The adsorbate's atoms vibrate harmonically on a rigid slab, with imaginary modes and those under 50 cm⁻¹ raised to that, which understates the entropy of what is loosely bound. They leave out the layer's own vibrations and the entropy of its arrangements.", "°C": [200, 300, 400], "forward": {"rev-vdW-DF2_zero_point_change_to_the_top_eV": -0.03, "rev-vdW-DF2_prefactor_over_the_top_at_300_°C_per_s": "1.2e+13", "log10_rate_constant_per_s": {"rev-vdW-DF2": [11.2, 11.5, 11.8], "r²SCAN+rVV10": [9.8, 10.4, 10.9], "optB88-vdW": [12.1, 12.3, 12.5], "RPBE": [11.3, 11.6, 11.9], "range": [2.3, 1.9, 1.6], "range_without_RPBE": [2.3, 1.9, 1.6]}}, "backward": {"rev-vdW-DF2_zero_point_change_to_the_top_eV": -0.06, "rev-vdW-DF2_prefactor_over_the_top_at_300_°C_per_s": "2.5e+12", "log10_rate_constant_per_s": {"rev-vdW-DF2": [-17.2, -12.0, -8.4], "r²SCAN+rVV10": [-17.8, -12.5, -8.8], "optB88-vdW": [-18.9, -13.4, -9.5], "RPBE": [-18.6, -13.2, -9.3], "range": [1.7, 1.4, 1.1], "range_without_RPBE": [1.7, 1.4, 1.1]}}, "from_the_gas": {"about": "Of an ideal gas that is trapped at every collision, and then either leaves or takes this step, on 15 sites a nm². It assumes a free way to where the path begins, which may be a ready hole in the layer, so the real chance may be orders of magnitude lower.", "collisions_per_site_and_s_at_10_Pa": [12000.0, 11000.0, 10000.0], "log10_chance_per_collision_if_the_way_in_is_free": {"rev-vdW-DF2": [0.0, 0.0, 0.0], "r²SCAN+rVV10": [0.0, 0.0, 0.0], "optB88-vdW": [0.0, 0.0, 0.0], "RPBE": [-1.4, -1.7, -1.9], "range": [1.4, 1.7, 1.9], "range_without_RPBE": [0.0, 0.0, 0.0]}}}, "in_rev-vdW-DF2": {"apart": {"N2O*": "N to 3 Ru; N to 1 Ru; O to 1 Ru", "N2*": "N to 1 Ru", "O*": "O to 3 Ru"}, "along_the_path": {"before": {"eV_against_the_top_on_the_structures_mesh": -0.16, "parting_N2–O3_Å": 1.39, "bonded": "N to 3 Ru; N to 1 Ru; O to 1 Ru"}, "top": {"eV_against_the_top_on_the_structures_mesh": 0.0, "parting_N2–O3_Å": 1.69, "bonded": "N to 3 Ru; N to 1 Ru; O to 1 Ru"}, "after": {"eV_against_the_top_on_the_structures_mesh": -1.94, "parting_N2–O3_Å": 4.13, "bonded": "N to 3 Ru; N to 1 Ru; O to 3 Ru"}}, "at_the_top": {"bonds_to_the_slab_Å": {"N1–Ru(s)": [2.02, 2.11, 2.16], "N2–Ru(s)": [2.15], "O3–Ru(s)": [1.92]}, "own_bonds_Å": {"N1–N2": 1.28, "N2–O3": 1.69}, "bader_charge_e": -1.31, "bader_charges_e": {"N1": -0.57, "N2": -0.11, "O3": -0.64}, "work_function_eV": {"the_layer_alone": 3.68, "with_it": 3.96}, "wavenumbers_cm-1": "442i 123 193 270 383 399 507 575 1131", "to_the_nearest_spectators_Å": ["O3–H(l) 2.35", "N2–H(l) 2.46", "N1–H(l) 3.49"], "structure_Å": "N1 0.00 0.00 1.23; N2 -0.26 1.07 1.88; O3 -1.92 1.32 1.81; Ru(s) -1.22 -0.89 -0.12; Ru(s) 1.53 -0.83 -0.06; Ru(s) 0.20 1.57 -0.16; Ru(s) -2.47 1.51 -0.02; H(l) -2.45 3.55 2.39; H(l) 0.53 3.35 2.37; H(l) 3.26 0.19 2.47"}}, "notes": ["Some of the clean face's values are from a cell of another width."], "run_times": ["a search for a fragment's layers with the learned potential PET-MAD (226 atoms): 4,389 s on 16 vCPUs (AMD EPYC).", "anneals by molecular dynamics, and relaxations with a learned potential, and not DFT (142 atoms): 111 s on one shared H100.", "relaxations with a learned potential, and not DFT (142 atoms): 1 s on one shared H100.", "rev-vdW-DF2 relaxation of a slab in our DFT code, 4 runs (142 atoms): 220 to 379 s each on 16 vCPUs (AMD EPYC).", "rev-vdW-DF2 single point on a slab in our DFT code, with a search for lower electronic states, 4 runs (142 to 145 atoms): 122 to 1,393 s each on 16 vCPUs (AMD EPYC, Intel Xeon).", "a search for a fragment's poses with the learned potential PET-MAD (103 atoms): 631 s on 16 vCPUs (AMD EPYC).", "a search for a step's saddles with the learned potential PET-MAD, 2 runs (103 to 145 atoms): 1,163 to 3,339 s each on 16 vCPUs (Intel Xeon).", "a search for a fragment's poses among spectators with the learned potential PET-MAD (145 atoms): 1,085 s on 16 vCPUs (AMD EPYC).", "rev-vdW-DF2 search for a saddle and its ends in our DFT code, with the learned potential PET-MAD choosing the steps (145 atoms): 1,476 s on 16 vCPUs (AMD EPYC).", "r²SCAN+rVV10 single point on a slab in our DFT code, with a search for lower electronic states, 2 runs (142 to 145 atoms): 384 to 822 s each on 16 vCPUs (AMD EPYC, Intel Xeon).", "optB88-vdW single point on a slab in our DFT code, with a search for lower electronic states, 2 runs (142 to 145 atoms): 132 to 143 s each on 16 vCPUs (AMD EPYC, Intel Xeon).", "RPBE single point on a slab in our DFT code, with a search for lower electronic states, 2 runs (142 to 145 atoms): 93 to 170 s each on 16 vCPUs (AMD EPYC, Intel Xeon).", "rev-vdW-DF2 force constants of an adsorbate by finite differences in our DFT code (145 atoms): 2,077 s on 16 vCPUs (Intel Xeon)."]}